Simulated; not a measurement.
{"formula": "Na4SnO4", "space_group": "P-1", "property": "Mössbauer parameters", "of": {"nucleus": "119Sn"}, "method": {"name": "r²SCAN", "program": "dft", "known_error": "In our tests its isomer shifts missed 27 measured ones by 0.12 mm/s on average, and its splittings were typically a quarter off, and too large for tin(II)."}, "notes": ["The parameters are for atoms at rest. Velocities are for the γ ray of 23.87 keV. The splitting has the sign of eQVzz, for the excited level's tabulated quadrupole moment Q of −132 mb (Stone, IAEA, INDC(NDS)-0833, 2021).", "The isomer shift is against CaSnO₃ or SnO₂, from the density at the nucleus by a straight line that is fitted to the measured shifts of 27 sites. How well it ranks similar crystals hasn't been tested.", "Spin–orbit coupling is left out, which can move the gradients at and beside Sn. In our tests it moved some heavy elements' by next to nothing, and Bi's in Bi₂Se₃ by over half.", "The remaining notes are on the crystal's structure and ground state.", "The gap in r²SCAN is typically 20 to 30% too narrow, by our tests."], "values": {"sites": {"Sn": {"isomer_shift_mm_per_s": 0.62, "quadrupole_splitting_mm_per_s": 0.5, "Vzz_1e21_V_per_m2": -5.96, "asymmetry": 0.22, "Vzz_axis": "towards a neighbouring O"}}}, "structure": {"cell": {"a": 5.859, "b": 5.871, "c": 8.818, "alpha": 82.22, "beta": 71.16, "gamma": 68.53}, "sites": [["Na", "2i", 0.0195, 0.2644, 0.4359], ["Na", "2i", 0.112, 0.7205, 0.1956], ["Na", "2i", 0.255, 0.2433, 0.0076], ["Na", "2i", 0.4379, 0.2485, 0.596], ["Sn", "2i", 0.3405, 0.7212, 0.7648], ["O", "2i", 0.1244, 0.517, 0.8045], ["O", "2i", 0.2012, 0.986, 0.6201], ["O", "2i", 0.3221, 0.4797, 0.372], ["O", "2i", 0.3506, 0.8401, 0.9573]], "relaxed_in": "r²SCAN", "starting_structure": "a measured one from the Crystallography Open Database"}, "ground_state": {"method": "r²SCAN", "program": "dft", "energy_above_hull_meV_per_atom": 26, "magnetic_order": "none"}, "notes_on_the_results": {"notes": ["By Löwdin's projections, Sn's valence shell holds 0.90 s and 1.65 p electrons, of which the p orbital along the axis of Vzz holds 0.55 electrons, and the two across it 0.55 each on average. These counts move charge from anions to cations, so they compare only between sites with like neighbours, and to about 0.03 electron. In our tests an imbalance of under 0.2 electron followed the gradient poorly. In a few test crystals an s electron was worth about +3.6 mm/s of shift, and a p electron −0.4."]}, "run_times": {"this_property": ["r²SCAN single point with electric field gradients (18 atoms, 168 k-points): 10 s on 16 vCPUs (AMD EPYC).", "r²SCAN single point (18 atoms, 168 k-points): 18 s on 16 vCPUs (AMD EPYC).", "Together these used 7.5 vCPU-minutes."]}}